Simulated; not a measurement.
{"formula": "Ta2O5", "space_group": "C2/c", "property": "phonon spectrum", "method": {"name": "harmonic phonons by finite displacements in r²SCAN", "program": "The DFT code for the forces and phonopy 4.13 for the interpolation, with our own scripts for the force constants and sums", "known_error": "In our tests of r²SCAN on insulators without moments, the highest optical frequency at Γ, without any longitudinal shift, was typically 1.3% from the measured one (91 crystals) and the entropy at 298 K 1.2% (62), with nine in ten within about 6 and 4%, but one soft polar mode was 30% too low."}, "notes": ["The force constants are from frozen waves at 6 distinct wavevectors, on a superlattice that is at least 9 Å across.", "The LO–TO splitting is from Born charges and ε∞ found by perturbation theory with r²SCAN.", "The optical frequencies at Γ are without the shift of the longitudinal modes.", "On a superlattice under 10 Å across the displacements may be off by 5% or more, since it has few of the long waves on which they rest.", "The sums over the modes are given whether or not the crystal survives to each temperature, and leave out anharmonicity and thermal expansion.", "An instability between the calculated wavevectors could be missed, as could a weak one to a uniform strain.", "The Debye temperature is that of a Debye spectrum with the same mean frequency, and can lie far from the usual one, which rests on the sound waves.", "The dispersion's lines are in the reciprocal axes of the conventional cell, and run from Γ up to the wave that doubles the primitive cell. A point with * is interpolated, which is least sure for the lowest branches, and can make a real mode imaginary. At ζ = 0 the longitudinal modes have their shift for that direction. On a superlattice under 10 Å across, a low mode with * can be off by half or more, as one was in our test of HfVGe.", "Wavevectors q are in the reciprocal axes of the conventional cell.", "The values leave out spin–orbit coupling.", "The remaining notes are on the crystal's structure and ground state.", "In a wide-gap oxide of Ti, V, Nb, Ta, Mo or W, the gap in r²SCAN is typically 0 to 15% below the measured edge of absorption, by our tests."], "values": {"has_imaginary_modes": false, "highest_frequency_cm-1": 986, "optical_frequencies_at_gamma_cm-1": [85, 88, 99, 147, 155, 183, 197, 206, 221, 221, 227, 233, 247, 258, 288, 298, 315, 318, 319, 378, 382, 409, 444, 446, 447, 455, 456, 467, 474, 483, 496, 569, 593, 638, 712, 716, 824, 920, 958], "highest_longitudinal_frequency_at_gamma_cm-1": 986, "frequencies_at_zone_boundary_cm-1": {"q = (1, 0, 0)": [42, 45, 80, 95, 110, 127, 138, 153, 175, 193, 202, 203, 225, 225, 241, 260, 267, 270, 279, 314, 360, 375, 382, 403, 409, 422, 451, 451, 452, 453, 472, 476, 490, 577, 580, 651, 686, 704, 730, 911, 937, 944], "q = (1/2, 1/2, 1/2)": [62, 74, 85, 89, 91, 110, 139, 159, 186, 197, 214, 215, 242, 251, 252, 261, 279, 282, 332, 338, 346, 366, 370, 377, 385, 390, 440, 441, 452, 463, 466, 487, 488, 531, 572, 586, 658, 677, 872, 896, 908, 930], "q = (0, 0, 1/2)": [69, 69, 100, 100, 154, 154, 157, 157, 171, 171, 188, 188, 250, 250, 266, 266, 273, 273, 289, 289, 368, 368, 404, 404, 413, 413, 434, 434, 452, 452, 485, 485, 507, 507, 598, 598, 661, 661, 899, 899, 935, 935], "q = (1/2, 1/2, 0)": [76, 77, 117, 121, 133, 134, 150, 155, 172, 176, 200, 211, 213, 217, 253, 268, 286, 299, 312, 315, 336, 336, 376, 385, 400, 409, 434, 440, 468, 469, 487, 504, 507, 521, 588, 643, 702, 705, 738, 824, 969, 972], "q = (1, 0, 1/2)": [82, 82, 133, 133, 143, 143, 166, 166, 169, 169, 183, 183, 234, 234, 237, 237, 276, 276, 338, 338, 362, 362, 386, 386, 406, 406, 442, 442, 460, 460, 481, 481, 518, 518, 605, 605, 668, 668, 891, 891, 946, 946]}, "dispersion_cm-1": {"(ζ, 0, 0)": {"ζ = 0": [0, 0, 0, 85, 88, 99, 147, 155, 183, 200, 212, 221, 227, 233, 247, 258, 264, 288, 298, 315, 319, 373, 378, 382, 409, 444, 446, 447, 455, 467, 473, 474, 496, 569, 593, 638, 680, 712, 726, 912, 920, 958], "ζ = 1/2*": [30, 31, 68, 89, 92, 104, 147, 156, 178, 198, 212, 213, 222, 226, 245, 261, 269, 274, 287, 315, 343, 370, 381, 396, 415, 427, 441, 444, 457, 467, 467, 484, 490, 574, 587, 645, 682, 708, 728, 912, 926, 954], "ζ = 1": [42, 45, 80, 95, 110, 127, 138, 153, 175, 193, 202, 203, 225, 225, 241, 260, 267, 270, 279, 314, 360, 375, 382, 403, 409, 422, 451, 451, 452, 453, 472, 476, 490, 577, 580, 651, 686, 704, 730, 911, 937, 944]}, "(0, ζ, 0)": {"ζ = 0": [0, 0, 0, 85, 88, 99, 147, 162, 183, 197, 206, 221, 223, 227, 233, 247, 288, 298, 315, 318, 318, 358, 378, 382, 421, 444, 447, 455, 456, 458, 474, 483, 483, 569, 593, 638, 701, 712, 716, 824, 958, 986], "ζ = 1/2*": [75, 84, 110, 125, 126, 135, 148, 158, 170, 177, 192, 210, 218, 227, 251, 272, 285, 295, 306, 329, 330, 335, 373, 383, 399, 411, 442, 443, 462, 473, 480, 500, 508, 527, 589, 645, 700, 705, 733, 826, 969, 972], "ζ = 1": [42, 45, 80, 95, 110, 127, 138, 153, 175, 193, 202, 203, 225, 225, 241, 260, 267, 270, 279, 314, 360, 375, 382, 403, 409, 422, 451, 451, 452, 453, 472, 476, 490, 577, 580, 651, 686, 704, 730, 911, 937, 944]}, "(0, 0, ζ)": {"ζ = 0": [0, 0, 0, 85, 88, 99, 147, 155, 183, 205, 220, 221, 227, 233, 247, 258, 262, 288, 303, 315, 319, 378, 382, 409, 410, 444, 446, 447, 455, 456, 467, 474, 496, 532, 569, 593, 638, 712, 820, 920, 929, 958], "ζ = 1/4*": [37, 54, 76, 89, 116, 118, 150, 159, 177, 196, 201, 216, 230, 240, 254, 264, 270, 284, 296, 304, 348, 378, 379, 407, 412, 430, 441, 446, 448, 457, 472, 482, 499, 524, 581, 600, 644, 690, 852, 915, 928, 955], "ζ = 1/2": [69, 69, 100, 100, 154, 154, 157, 157, 171, 171, 188, 188, 250, 250, 266, 266, 273, 273, 289, 289, 368, 368, 404, 404, 413, 413, 434, 434, 452, 452, 485, 485, 507, 507, 598, 598, 661, 661, 899, 899, 935, 935]}}, "density_of_states": {"bin_width_cm-1": 50, "percent_of_modes": [1, 7, 9, 9, 9, 9, 7, 9, 8, 11, 3, 3, 2, 4, 1, 1, 1, 2, 3, 2]}, "mean_frequency_cm-1": 382, "mean_frequency_by_element_cm-1": {"Ta": 180, "O": 463}, "debye_temperature_of_the_mean_frequency_K": 733, "widest_gap_cm-1": 0, "zero_point_energy_meV_per_atom": 71.1, "vibrational_free_energy_meV_per_atom": {"50 K": 71, "100 K": 69, "200 K": 61, "298 K": 45, "600 K": -39, "1000 K": -205}, "vibrational_entropy_J_per_K_mol_atoms": {"50 K": 1.3, "100 K": 4.6, "200 K": 12.2, "298 K": 18.8, "600 K": 33.5, "1000 K": 45.5}, "isochoric_heat_capacity_J_per_K_mol_atoms": {"50 K": 2.7, "100 K": 7.4, "200 K": 14.6, "298 K": 18.5, "600 K": 22.8, "1000 K": 24.1}, "isochoric_specific_heat_at_298_K_J_per_g_K": 0.294, "mean_on_site_force_constant_N_per_m": {"Ta": 519, "O": 246}, "rms_displacement_along_one_axis_at_298_K_Å": {"Ta": 0.059, "O": 0.077}, "rms_displacement_along_one_axis_at_0_K_Å": {"Ta": 0.027, "O": 0.054}, "rms_displacement_by_axis_at_298_K_Å": {"Ta": {"a": 0.061, "b": 0.06, "c": 0.058}, "O": {"a": 0.076, "b": 0.076, "c": 0.077}}}, "measured": ["Measured on Ta2O5 (phase not stated): heat capacity 135.2 J/(mol K) (298.15 K).", "Measured on Ta2O5 (phase not stated): heat capacity 134.3 J/(mol K), or 19.19 J/(K·mol of atoms) (294.2 K).", "Measured on Ta2O5 (phase not stated): standard entropy 142 J/(mol K) (298 K).", "Measured on Ta2O5 (phase not stated): standard entropy 34.2 cal/(mol K), or 20.4 J/(K·mol of atoms) (298 K).", "Measured on Ta2O5 (phase not stated): standard entropy 34.2 cal/(mol K) (298 K)."], "structure": {"cell": {"a": 12.82, "b": 4.867, "c": 5.534, "beta": 103.83}, "sites": [["Ta", "8f", 0.1402, 0.2463, 0.2654], ["O", "4e", 0, 0.1031, 0.25], ["O", "8f", 0.1102, 0.4453, 0.9751], ["O", "8f", 0.2049, 0.0706, 0.6275]], "relaxed_in": "r²SCAN", "starting_structure": "a calculated one from the Open Quantum Materials Database"}, "ground_state": {"method": "r²SCAN", "program": "dft", "energy_above_hull_meV_per_atom": 0, "magnetic_order": "none"}, "notes_on_the_results": {"notes": ["The zone's boundary is listed only where a wave doubles the cell. The softest mode there has 87% of its kinetic energy on Ta and 13% on O, and moves the atoms mostly along c.", "The spectrum has no gap wider than 6 cm⁻¹."]}, "run_times": {"this_property": ["r²SCAN single point, 69 runs: from 11 s (14 atoms, 64 k-points) to 91 s (28 atoms, 32 k-points) on 4 vCPUs, summing to 32 min.", "r²SCAN single point, 33 runs (28 atoms, 32 k-points): 7 to 28 s each on 16 vCPUs, summing to 8.4 min.", "r²SCAN DFPT permittivity and Born charges with their ground state (14 atoms, 60 k-points, 96-point k-mesh for the field's response in a reduced basis): 99 s on 16 vCPUs (Intel Xeon).", "phonopy, phonon spectrum and thermal properties from given force constants (14 atoms): 6 s on 4 vCPUs (AMD EPYC).", "phonopy, phonon density of states from given force constants (14 atoms): 3 s on 4 vCPUs (AMD EPYC).", "phonopy, phonon dispersion from given force constants (14 atoms): 1 s on 4 vCPUs (AMD EPYC).", "Together these used 4.8 vCPU-hours."]}}